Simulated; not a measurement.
{"formula": "CuAg2Zn", "space_group": "P4mm", "property": "relaxed structure and formation energy", "method": {"name": "r²SCAN", "program": "dft", "known_error": "On alloys and other crystals with few anions or none in our tests, it missed measured formation enthalpies by 0.05 eV per atom and volumes by 1.5% on average. Its competing phases and elements may have used any of our builds. Put on one zero, their energies agreed within 0.13 meV per atom in nine of ten, but about one magnetic run in fifty ended in another state."}, "notes": ["The hull is built from a list of measured and predicted phases of these elements, in the same method. Most of those were relaxed by a learned potential and then loosely by DFT, which in a few left the potential's cell as it was.", "In our tests the cohesive energies of 22 transition metals missed by 0.4 eV per atom on average, and a compound carries its elements' errors in proportion.", "The states at the Fermi level are averaged over about 0.1 eV.", "A label such as Ag1 counts that element's sites, in the structure's order.", "The formation energy is relative to fcc Cu, fcc Ag and hcp Zn."], "values": {"formation_energy_eV_per_atom": -0.002, "energy_above_hull_meV_per_atom": 53, "cohesive_energy_eV_per_atom": 2.78, "band_gap_eV": 0.0, "states_at_fermi_level_per_eV_per_atom": 0.26, "unenhanced_sommerfeld_coefficient_mJ_per_K2_per_mol_of_atoms": 0.62, "density_g_per_cm3": 9.6, "volume_Å3_per_atom": 14.9, "magnetic_order": "none", "dimensions_of_bonding": 3, "is_polar": true, "nearest_neighbours_Å": {"Cu–Zn": 2.5, "Cu–Ag": 2.7, "Ag–Zn": 2.74}, "neighbours": {"Cu": "4 Zn at 2.50 Å, 4 Ag at 2.70 Å and 4 Cu at 2.91 Å", "Ag1": "4 Zn at 2.74 Å and 8 Ag at 2.91 Å", "Ag2": "4 Cu at 2.70 Å and 8 Ag at 2.91 Å", "Zn": "4 Cu at 2.50 Å, 4 Ag at 2.74 Å and 4 Zn at 2.91 Å"}, "lowest_mixture_of_other_formulas": [{"formula": "Ag", "share_of_atoms": 0.5}, {"formula": "Cu5Zn8", "space_group": "I-43m", "share_of_atoms": 0.342, "formation_energy_eV_per_atom": -0.126, "structure_is_from": "the Materials Project"}, {"formula": "Cu3Zn", "space_group": "Pm-3m", "share_of_atoms": 0.158, "formation_energy_eV_per_atom": -0.076, "structure_is_by_analogy": true}], "energy_above_that_mixture_meV_per_atom": 53}, "structure": {"cell": {"a": 2.912, "c": 7.027}, "sites": [["Cu", "1a", 0, 0, 0], ["Ag", "1a", 0, 0, 0.4602], ["Ag", "1b", 0.5, 0.5, 0.7525], ["Zn", "1b", 0.5, 0.5, 0.2027]], "relaxed_in": "r²SCAN", "before_relaxation": {"source": "a calculated one from the Alexandria database", "space_group": "Pmm2", "cell": {"a": 2.94, "b": 3.604, "c": 5.908}, "sites": [["Cu", "1a", 0, 0, 0], ["Ag", "1a", 0, 0, 0.4662], ["Ag", "1d", 0.5, 0.5, 0.7535], ["Zn", "1d", 0.5, 0.5, 0.2118]]}}, "notes_on_the_results": {"notes": ["DFT reaches this structure both by itself and after a learned potential has taken the relaxation's first steps. No distortion of lower symmetry was looked for, except any that an order of spins or orbitals brings, so the crystal may be unstable against one.", "The crystal's relaxation began in space group Pmm2 with 4 atoms in the primitive cell, and ended within 0.03 Å of the higher symmetry of space group P4mm.", "Another structure of this formula, one built by analogy with a form of CuAu₂Zn, in space group Fm-3m, lies 40 meV per atom above the crystal.", "No lower state came from starting with parallel spins."]}, "run_times": {"relaxation_and_ground_state": ["The learned potential PET-MAD, first guess at the structure, which DFT may not use (4 atoms): 10 s on 4 vCPUs (Intel Xeon).", "r²SCAN single point, 8 runs (4 atoms): from 9 s (576 k-points, light settings) to 22 s (576 k-points, spin-polarised, light settings) on 4 vCPUs (Intel Xeon), summing to 1.9 min.", "r²SCAN relaxation, 5 runs (4 atoms): from 14 s (240 k-points, 2 steps) to 36 s (630 k-points, 14 steps) on 4 vCPUs (Intel Xeon), summing to 2.3 min.", "r²SCAN relaxation, 2 runs (4 atoms, 3,468 k-points): 13 s (5 steps) and 26 s (7 steps) on 16 vCPUs.", "r²SCAN single point with band energies (4 atoms, 726 k-points, bands at 325 k-points): 35 s on 4 vCPUs (Intel Xeon).", "Together these used 30 vCPU-minutes."]}}